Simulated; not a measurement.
{"formula": "Fe2Rh3Ir4", "space_group": "C2/m", "property": "altermagnetism and spin splitting", "method": {"name": "r²SCAN", "program": "dft", "known_error": "Its classing of a given order agreed with a second analysis for all 137 antiferromagnets in our tests, so it is as sure as the calculated order and structure."}, "notes": ["The values leave out spin–orbit coupling.", "The remaining notes are on the crystal's structure and ground state.", "r²SCAN puts the magnetic metals Cr, Fe and Co too low in energy beside many of their compounds, so one that has been made can seem unstable, most of all where that element is among its competing phases.", "r²SCAN can give a metal moments that are too large, or that the real one lacks, and can choose the wrong order."], "values": {"is_altermagnet": false, "largest_spin_moment_within_a_sphere_μB": 3.29}, "structure": {"cell": {"a": 14.116, "b": 2.71, "c": 7.177, "beta": 115.63}, "sites": [["Fe", "4i", 0.3381, 0, 0.9969], ["Rh", "2a", 0, 0, 0], ["Rh", "4i", 0.1531, 0, 0.6901], ["Ir", "4i", 0.183, 0, 0.3337], ["Ir", "4i", 0.4792, 0, 0.663]], "relaxed_in": "r²SCAN", "starting_structure": "a calculated one from the Alexandria database"}, "ground_state": {"method": "r²SCAN", "program": "dft", "energy_above_hull_meV_per_atom": 46, "magnetic_order": "antiferromagnetic"}, "notes_on_the_results": {"notes": ["In the calculated order, spins are parallel out to 2.85 Å, and opposed in all of the Fe–Fe pairs at 4.55 Å and in none at 4.78 Å. The real crystal's pattern can be another.", "It isn't an altermagnet, since a translation takes one spin's atoms to the other's, which makes the two spins' bands the same at every k-point. None of the orders that were searched is one."]}}